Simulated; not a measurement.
{"formula": "LiBa2GaS4", "space_group": "P2_1/m", "property": "phonon spectrum", "method": {"name": "harmonic phonons by finite displacements in r²SCAN+rVV10", "program": "The DFT code for the forces and phonopy 4.13 for the interpolation, with our own scripts for the force constants and sums", "known_error": "In our tests of r²SCAN on insulators without moments, the highest optical frequency at Γ, without any longitudinal shift, was typically 1.3% from the measured one (91 crystals) and the entropy at 298 K 1.2% (62), with nine in ten within about 6 and 4%, but one soft polar mode was 30% too low."}, "notes": ["The force constants are from frozen waves at 8 distinct wavevectors, on a superlattice that is at least 13 Å across.", "The LO–TO splitting is from Born charges and ε∞ found by perturbation theory with r²SCAN.", "The optical frequencies at Γ are without the shift of the longitudinal modes.", "The sums over the modes are given whether or not the crystal survives to each temperature, and leave out anharmonicity and thermal expansion.", "An instability between the calculated wavevectors could be missed, as could a weak one to a uniform strain.", "The Debye temperature is that of a Debye spectrum with the same mean frequency, and can lie far from the usual one, which rests on the sound waves.", "The dispersion's lines are in the reciprocal axes of the conventional cell, and run from Γ up to the wave that doubles the primitive cell. A point with * is interpolated, which is least sure for the lowest branches, and can make a real mode imaginary. At ζ = 0 the longitudinal modes have their shift for that direction.", "Wavevectors q are in the reciprocal axes of the conventional cell.", "The remaining notes are on the crystal's structure and ground state.", "The gap in r²SCAN+rVV10 is typically 20 to 30% too narrow, by our tests."], "values": {"has_imaginary_modes": false, "highest_frequency_cm-1": 448, "optical_frequencies_at_gamma_cm-1": [26, 42, 57, 69, 72, 80, 82, 85, 97, 97, 102, 103, 108, 113, 120, 127, 133, 137, 143, 155, 162, 166, 175, 175, 186, 202, 204, 216, 219, 226, 238, 297, 302, 306, 308, 312, 319, 322, 324, 346, 356, 361, 362, 411, 424], "highest_longitudinal_frequency_at_gamma_cm-1": 447, "frequencies_at_zone_boundary_cm-1": {"q = (1/2, 0, 0)": [14, 41, 56, 57, 62, 66, 68, 73, 75, 76, 79, 89, 95, 99, 100, 105, 112, 113, 122, 130, 133, 151, 157, 163, 165, 174, 177, 185, 205, 211, 214, 222, 231, 256, 297, 302, 306, 308, 314, 319, 328, 330, 345, 362, 362, 366, 412, 442], "q = (1/2, 0, 1/2)": [41, 41, 48, 50, 56, 56, 62, 73, 74, 76, 88, 89, 95, 100, 100, 105, 122, 122, 125, 128, 139, 149, 168, 170, 175, 175, 176, 182, 197, 208, 213, 214, 230, 232, 293, 294, 307, 308, 327, 330, 335, 343, 349, 351, 362, 362, 422, 424], "q = (0, 0, 1/2)": [42, 42, 54, 56, 56, 57, 60, 71, 77, 79, 91, 92, 97, 99, 106, 112, 120, 122, 126, 132, 132, 145, 170, 174, 175, 175, 176, 176, 192, 197, 221, 223, 229, 232, 289, 292, 306, 307, 324, 325, 346, 347, 352, 361, 362, 366, 418, 418], "q = (0, 1/2, 0)": [45, 45, 52, 52, 57, 57, 72, 72, 78, 78, 95, 95, 101, 101, 107, 107, 110, 110, 129, 129, 156, 156, 159, 159, 182, 182, 192, 192, 209, 209, 216, 216, 227, 227, 297, 297, 303, 303, 317, 317, 326, 326, 346, 346, 390, 390, 415, 415], "q = (1/2, 1/2, 0)": [51, 51, 55, 55, 66, 66, 69, 69, 78, 78, 99, 99, 103, 103, 105, 105, 108, 108, 126, 126, 154, 154, 162, 162, 180, 180, 194, 194, 207, 207, 212, 212, 228, 228, 295, 295, 301, 301, 319, 319, 331, 331, 351, 351, 391, 391, 406, 406], "q = (0, 1/2, 1/2)": [52, 52, 54, 54, 70, 70, 73, 73, 83, 83, 95, 95, 96, 96, 100, 100, 121, 121, 130, 130, 150, 150, 174, 174, 186, 186, 192, 192, 202, 202, 209, 209, 218, 218, 288, 288, 306, 306, 327, 327, 335, 335, 346, 346, 399, 399, 402, 402], "q = (1/2, 1/2, 1/2)": [54, 54, 60, 60, 67, 67, 76, 76, 83, 83, 90, 90, 94, 94, 102, 102, 124, 124, 126, 126, 150, 150, 172, 172, 182, 182, 194, 194, 202, 202, 207, 207, 221, 221, 281, 281, 316, 316, 328, 328, 331, 331, 346, 346, 397, 397, 399, 399]}, "dispersion_cm-1": {"(ζ, 0, 0)": {"ζ = 0": [0, 0, 0, 26, 42, 57, 69, 71, 81, 82, 85, 97, 97, 102, 103, 108, 113, 121, 133, 137, 143, 144, 155, 162, 166, 175, 175, 186, 202, 206, 219, 226, 228, 262, 297, 302, 306, 308, 315, 319, 322, 336, 349, 356, 361, 362, 411, 448], "ζ = 1/4*": [13, 37, 38, 43, 52, 57, 70, 71, 76, 80, 82, 89, 96, 101, 104, 107, 111, 122, 129, 132, 135, 148, 156, 162, 167, 174, 176, 185, 204, 209, 215, 223, 230, 260, 298, 302, 306, 308, 315, 319, 323, 333, 347, 361, 362, 362, 411, 445], "ζ = 1/2": [14, 41, 56, 57, 62, 66, 68, 73, 75, 76, 79, 89, 95, 99, 100, 105, 112, 113, 122, 130, 133, 151, 157, 163, 165, 174, 177, 185, 205, 211, 214, 222, 231, 256, 297, 302, 306, 308, 314, 319, 328, 330, 345, 362, 362, 366, 412, 442]}, "(0, ζ, 0)": {"ζ = 0": [0, 0, 0, 42, 57, 69, 69, 71, 80, 82, 85, 97, 97, 102, 103, 108, 113, 120, 127, 133, 138, 143, 155, 162, 166, 175, 186, 202, 204, 211, 216, 219, 226, 238, 297, 302, 307, 308, 312, 319, 322, 323, 346, 356, 361, 404, 411, 424], "ζ = 1/4*": [22, 30, 45, 47, 56, 65, 72, 75, 75, 79, 89, 98, 99, 101, 103, 109, 112, 115, 128, 131, 145, 151, 156, 161, 172, 180, 187, 198, 205, 215, 215, 218, 224, 234, 296, 301, 304, 305, 314, 320, 324, 324, 345, 353, 372, 404, 409, 421], "ζ = 1/2": [45, 45, 52, 52, 57, 57, 72, 72, 78, 78, 95, 95, 101, 101, 107, 107, 110, 110, 129, 129, 156, 156, 159, 159, 182, 182, 192, 192, 209, 209, 216, 216, 227, 227, 297, 297, 303, 303, 317, 317, 326, 326, 346, 346, 390, 390, 415, 415]}, "(0, 0, ζ)": {"ζ = 0": [0, 0, 0, 26, 42, 57, 69, 71, 81, 82, 85, 97, 97, 102, 103, 112, 113, 121, 128, 133, 137, 143, 155, 166, 175, 175, 176, 186, 202, 210, 219, 226, 228, 240, 297, 304, 306, 308, 319, 320, 322, 345, 356, 361, 362, 373, 411, 427], "ζ = 1/4*": [24, 30, 39, 47, 49, 53, 67, 71, 76, 84, 86, 87, 98, 103, 109, 111, 118, 120, 127, 132, 134, 144, 161, 169, 174, 175, 176, 182, 199, 205, 220, 224, 226, 237, 293, 297, 306, 308, 319, 323, 335, 347, 353, 361, 362, 370, 412, 424], "ζ = 1/2": [42, 42, 54, 56, 56, 57, 60, 71, 77, 79, 91, 92, 97, 99, 106, 112, 120, 122, 126, 132, 132, 145, 170, 174, 175, 175, 176, 176, 192, 197, 221, 223, 229, 232, 289, 292, 306, 307, 324, 325, 346, 347, 352, 361, 362, 366, 418, 418]}}, "density_of_states": {"bin_width_cm-1": 25, "percent_of_modes": [0, 4, 11, 12, 10, 6, 7, 8, 9, 3, 0, 4, 8, 8, 3, 2, 3, 1]}, "mean_frequency_cm-1": 190, "mean_frequency_by_element_cm-1": {"Li": 325, "Ba": 85, "Ga": 185, "S": 211}, "debye_temperature_of_the_mean_frequency_K": 365, "widest_gap_cm-1": 19, "branch_groups": [{"branches": 34, "range_cm-1": [0, 262], "kinetic_energy_percent": {"S": 51, "Ba": 35, "Ga": 12}}, {"branches": 14, "range_cm-1": [281, 448], "kinetic_energy_percent": {"S": 48, "Li": 39, "Ga": 13}}], "zero_point_energy_meV_per_atom": 35.4, "vibrational_free_energy_meV_per_atom": {"50 K": 35, "100 K": 30, "200 K": 11, "298 K": -18, "600 K": -151, "1000 K": -385}, "vibrational_entropy_J_per_K_mol_atoms": {"50 K": 4.4, "100 K": 12.0, "200 K": 24.4, "298 K": 33.2, "600 K": 49.8, "1000 K": 62.3}, "isochoric_heat_capacity_J_per_K_mol_atoms": {"50 K": 7.6, "100 K": 14.6, "200 K": 20.8, "298 K": 22.8, "600 K": 24.4, "1000 K": 24.7}, "isochoric_specific_heat_at_298_K_J_per_g_K": 0.381, "mean_on_site_force_constant_N_per_m": {"Li": 45, "Ba": 72, "Ga": 184, "S": 102}, "rms_displacement_along_one_axis_at_298_K_Å": {"Li": 0.133, "Ba": 0.114, "Ga": 0.095, "S": 0.119}, "rms_displacement_along_one_axis_at_0_K_Å": {"Li": 0.091, "Ba": 0.042, "Ga": 0.043, "S": 0.058}, "rms_displacement_by_axis_at_298_K_Å": {"Li": {"a": 0.123, "b": 0.136, "c": 0.141}, "Ba": {"a": 0.103, "b": 0.141, "c": 0.09}, "Ga": {"a": 0.092, "b": 0.099, "c": 0.093}, "S": {"a": 0.108, "b": 0.141, "c": 0.104}}}, "structure": {"cell": {"a": 7.211, "b": 6.952, "c": 8.226, "beta": 106.59}, "sites": [["Li", "2e", 0.2213, 0.25, 0.3055], ["Ba", "2e", 0.745, 0.25, 0.4367], ["Ba", "2e", 0.7599, 0.25, 0.9398], ["Ga", "2e", 0.2234, 0.25, 0.8042], ["S", "2e", 0.3957, 0.25, 0.0847], ["S", "2e", 0.4018, 0.25, 0.6132], ["S", "4f", 0.0116, 0.0011, 0.7471]], "relaxed_in": "r²SCAN+rVV10", "starting_structure": "a calculated one from the Open Quantum Materials Database"}, "ground_state": {"method": "r²SCAN+rVV10", "program": "dft", "energy_above_hull_meV_per_atom": 0, "magnetic_order": "none"}, "notes_on_the_results": {"notes": ["The zone's boundary is listed only where a wave doubles the cell. The softest mode there has 82% of its kinetic energy on Ba and 14% on S, and moves the atoms mostly along b. Ba moves furthest."]}, "run_times": {"this_property": ["r²SCAN+rVV10 single point (16 atoms, 48 k-points): 24 s on 4 vCPUs (AMD EPYC).", "r²SCAN+rVV10 single point, 128 runs: from 9 s (16 atoms, 48 k-points) to 25 s (32 atoms, 24 k-points) on 16 vCPUs (AMD EPYC), summing to 35 min.", "r²SCAN DFPT permittivity and Born charges with their ground state (16 atoms, 40 k-points, further k-points of its own for the field's response): 49 s on 16 vCPUs (AMD EPYC).", "phonopy, phonon spectrum and thermal properties from given force constants (16 atoms): 4 s on 4 vCPUs (AMD EPYC).", "phonopy, phonon density of states from given force constants (16 atoms): 3 s on 4 vCPUs (AMD EPYC).", "phonopy, phonon dispersion from given force constants (16 atoms): 2 s on 4 vCPUs (AMD EPYC).", "Together these used 9.7 vCPU-hours."]}}